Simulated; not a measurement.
{"formula": "BaPtCl6", "space_group": "C2/c", "property": "point defect", "of": {"defect": "O on Cl's site", "site": ["Cl", "8f", 0.1977, 0.4883, 0.5032]}, "method": {"name": "HSE06 supercell at one k-point, with the atoms held where r²SCAN+rVV10 left them after a search in PBEsol, and corrected for its size", "program": "VASP 6.6.1, with our DFT code for the band gap and the permittivities, and pydefect 0.10.1 for the correction"}, "notes": ["The remaining notes are on the crystal's structure and ground state.", "In our tests on compounds of Rh, Ir, Pd, Pt or Au with oxygen or a halogen, the gap in r²SCAN+rVV10 was typically 30 to 50% narrower than HSE06's, which may itself be too wide."], "caution": "Some of these results are doubtful; see the notes after them.", "structure": {"cell": {"a": 9.588, "b": 8.689, "c": 10.304, "beta": 91.22}, "sites": [["Ba", "4e", 0, 0.5278, 0.25], ["Pt", "4c", 0.25, 0.25, 0], ["Cl", "8f", 0.0179, 0.1943, 0.9463], ["Cl", "8f", 0.1977, 0.4883, 0.5032], ["Cl", "8f", 0.2023, 0.2273, 0.2206]], "relaxed_in": "r²SCAN+rVV10", "starting_structure": "a guess, made by putting other elements into another crystal's structure, and relaxing or resizing it with learned potentials"}, "values": {"stable_charges": null, "transition_levels": null}, "ground_state": {"method": "r²SCAN+rVV10", "program": "our DFT code", "energy_above_hull_meV_per_atom": 0, "magnetic_order": "none"}, "notes_on_the_results": {"notes": ["Charges from +1 to −1 were calculated, in a supercell of 48 atoms whose images lie 9.6 Å apart. There, at one mean-value k-point, away from Γ, VASP relaxed eleven defect structures with PBEsol, and then, with r²SCAN+rVV10, the best at each charge that the defect held. A relaxation stops, often at its first step in the second functional, once it is predicted to gain under 4 meV more in the first or 8 meV in the second, and that gain is counted. One that runs out of steps may have up to 50 meV left. The size correction (after Kumagai and Oba) uses a static permittivity of 5.9 to 6.4 by axis. Of three sites it is on the one that is lowest at a charge of −1, by 0.05 and 0.61 eV in PBEsol. Its other charges were started only there, and on another site its levels may differ.", "VASP then ran HSE06 on three of the defect's structures and on the perfect cell, with the atoms held. Those are the states that were stable in r²SCAN or might become so, and the hybrid hasn't tested any other charge. The valence-band top is the perfect cell's highest level, moved by r²SCAN's step from its k-point to the true top, and the gap of 3.1 eV is HSE06's by our DFT code. These values leave out spin–orbit coupling, which narrows the ground state's gap by 0.04 eV.", "Its levels in HSE06 aren't settled, since not every run finished soundly.", "Counting from the valence-band top, the study from r²SCAN+rVV10's energies, in the same gap, has (+1/0) at 0.04 eV; (0/−1) at 2.15 eV.", "These further numbers aren't settled. By HSE06's own states, at 0 and −1, (0/−1) lies 0.97 eV below the conduction-band bottom.", "The remaining notes are on the crystal's structure and ground state.", "An estimate puts this formula's other structure higher. It rests on a stored DFT result in our DFT code's r²SCAN+D3, shifted by a fit to the scale of our DFT code's r²SCAN+rVV10. Only the shift depends on a structure that a learned potential relaxed."], "on_the_method": {"known_error": "Only two deep acceptors' levels were checked, which were 0.06 and 0.13 eV deeper than measured."}}, "run_times": {"this_property": ["Our DFT code, r²SCAN single point (16 atoms, 24 k-points): 9 s on 4 vCPUs (Intel Xeon).", "Our DFT code, r²SCAN single point (16 atoms, 96 k-points): 14 s on 16 vCPUs (Intel Xeon).", "Our DFT code, r²SCAN single point with band energies (16 atoms, 24 k-points, bands at 42 k-points): 14 s on 16 vCPUs (Intel Xeon).", "Our DFT code, r²SCAN single point with band energies, 2 runs (16 atoms): 16 s (24 k-points, bands at 5 k-points) and 18 s (48 k-points, bands at 4 k-points) on 4 vCPUs (Intel Xeon).", "Our DFT code, HSE06 single point with band energies (16 atoms, 30 k-points, bands at 1 k-point): 2.7 min on 16 vCPUs (Intel Xeon).", "Our DFT code, r²SCAN DFPT Γ-point phonons, permittivity and Born charges with their ground state (16 atoms, 36 k-points, further k-points of its own for the field's response): 1.7 min on 16 vCPUs (Intel Xeon).", "pydefect, finite-size charge corrections, 11 runs: 2 to 3 s each on 4 vCPUs (AMD EPYC), summing to 28 s.", "Its runs, timed or not, include those on the perfect crystal, and the semilocal search for the defect's structures."]}}